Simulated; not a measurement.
{"formula": "BiIn2CrS6", "space_group": "P2_1/m", "property": "altermagnetism and spin splitting", "method": {"name": "r²SCAN+rVV10", "program": "dft", "known_error": "Its classing of a given order agreed with a second analysis for all 137 antiferromagnets in our tests, so it is as sure as the calculated order and structure."}, "notes": ["These values belong to the calculated collinear order, which may well not be the real one, and another order would have others.", "The values leave out spin–orbit coupling.", "The remaining notes are on the crystal's structure and ground state.", "Without a U, r²SCAN+rVV10 can turn an insulating sulfide or selenide with moments into a metal, as r²SCAN did GaV₄S₈ in our tests, though most such metals had no gap in HSE06 either.", "r²SCAN+rVV10 can give a metal moments that are too large, or that the real one lacks, and can choose the wrong order."], "caution": "The crystal's structure or ground state is in some doubt; see the notes after the results.", "structure": {"cell": {"a": 11.129, "b": 3.828, "c": 12.235, "beta": 116.25}, "sites": [["Bi", "2e", 0.2022, 0.25, 0.11], ["In", "2e", 0.592, 0.25, 0.1431], ["In", "2e", 0.9671, 0.25, 0.7208], ["Cr", "2e", 0.2719, 0.25, 0.5935], ["S", "2e", 0.0718, 0.25, 0.4273], ["S", "2e", 0.2298, 0.25, 0.7616], ["S", "2e", 0.5887, 0.25, 0.9315], ["S", "2e", 0.6065, 0.25, 0.3695], ["S", "2e", 0.7347, 0.25, 0.723], ["S", "2e", 0.9605, 0.25, 0.1061]], "relaxed_in": "r²SCAN+rVV10", "starting_structure": "a calculated one from the Open Quantum Materials Database"}, "values": {"is_altermagnet": false, "largest_spin_moment_within_a_sphere_μB": 2.65}, "ground_state": {"method": "r²SCAN+rVV10", "program": "dft", "energy_above_hull_meV_per_atom": 128, "magnetic_order": "antiferromagnetic", "kind_of_order_is_decided_in_this_method": false}, "notes_on_the_results": {"notes": ["In the calculated order, spins are parallel out to 3.83 Å, and opposed in all of the Cr–Cr pairs at 5.77 Å and in none at 6.70 Å. The real crystal's pattern can be another.", "It isn't an altermagnet, since a translation takes one spin's atoms to the other's, which makes the two spins' bands the same at every k-point. None of the orders that were searched is one.", "The remaining notes are on the crystal's structure and ground state.", "Started from a learned potential's guess instead, DFT relaxes the crystal into another form, with space group P2_1/m and 23.88 Å³ per atom, which is 34 meV per atom lower, and which the energy above the hull doesn't count.", "The magnetic order is undecided, since the lowest states are too close to rank with confidence."]}}